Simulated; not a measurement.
{"step": "cyclo[C(CH2CH3)(SiCl)CHCHCHCH]* → cyclo[C(CH2CH3)(Si)CHCHCHCH]* + Cl*", "face": "NiSi(111)", "about": "Part of a network of reactions for the thermal atomic layer deposition of NiSi on itself. The slab was cut from the crystal at rev-vdW-DF2's lattice (a = 5.156, b = 3.364, c = 5.600 Å), and is 8.2 Å thick, with its lowest 57% of atoms held and Ni and Si outermost. In rev-vdW-DF2 it had the lowest surface energy, by only 1 to 3%, of 39 endings of 9 low-index faces that aren't polar, each in its smallest cell, at chemical potentials midway between those of the film's equilibria with its two neighbouring solids. In rev-vdW-DF2's tests of this slab with Cl, CO and an adatom, a finer k-mesh than the energies' moved an energy of adsorption by up to 0.01 eV (0.8%), a wider cell (where the site was the same) by 0.009 eV (0.7%), and more held layers by 0.03 eV (2.3%), where the percentages are of those energies' mean size.", "method": "Plane-wave PAW DFT in our DFT code. rev-vdW-DF2 made the structures and vibrations, from starts that learned potentials proposed, and r²SCAN+rVV10, optB88-vdW and RPBE are single points on those structures. optB88-vdW is close kin to rev-vdW-DF2, so their agreement shows little, and RPBE has no dispersion, so it binds large fragments too weakly. A star marks what is adsorbed. Each fragment is alone in its cell on a clean face, where a film that grows is crowded and rough. Energies are electronic, with no zero-point energy unless they say so. The slab is Ni42Si48, with its lowest 51 atoms held, in a cell of 1.16 nm² by 27.5 Å, with a dipole correction. Its k-mesh is 2×2 shifted for structures and 3×3 shifted for energies, which are extrapolated from a Gaussian smearing of 0.2 eV. Each energy had a search for lower electronic states. rev-vdW-DF2's also tested for a magnet, and the other methods have spin only where it found one. Wavenumbers are with the slab held still, so by the reduced mass the stretch of a bond to one of its atoms is too low, by up to about half where that atom is much the lighter. Reactants and products are each at their lowest found, and apart, from runs that aren't among those timed here. Atoms count as bonded within 1.22 times the sum of their covalent radii plus 0.1 Å, and hollows of different stacking aren't told apart.", "search": "The learned potential PET-MAD began 18 scans and 40 guesses with the bonds half made, and refined the lowest, which it also tried at 24 other places. Another learned potential climbed from 32 copies of the lowest tops. DFT tried 1 of the lowest paths, and a lower one may exist. Moves between sites and conformers are taken to be faster than the step. One calculator jumped between all these structures, which is the likely cause of any warning on its trajectory's energy.", "known_errors": ["Against 15 barriers of small molecules on Ru, Rh, Ir and NiAl, derived from measurements (three are those of functionals that match molecular beams, one of them RPBE), the mean absolute error was 0.41 eV (46% of the mean size) in rev-vdW-DF2, 0.50 (55%) in r²SCAN+rVV10, 0.35 (39%) in optB88-vdW and 0.16 (18%) in RPBE. On average rev-vdW-DF2 put the 7 from the gas 0.56 eV (77%) too low, the 5 splittings on the surface 0.29 eV (31%) too low and the 3 recombinations 0.28 eV (22%) too high. In rev-vdW-DF2, 29 differences between them of over 0.2 eV (0.87 on average) were 58% off, and 86% had the right sign. So rev-vdW-DF2 missed our pass mark (0.2 eV and 25%, with differences under 50% off and 85% right in sign). RPBE met it. Trends between faces are barely tested. No measured case had a halogen, a precursor or a large ligand, or was on Mo or a silicide.", "A random 162 steps were searched again on PET-MAD alone, about three times as hard and from another seed. In rev-vdW-DF2 its top was over 0.1 eV lower (about 14% of a typical barrier) in 24, and that much higher in 11. Only 10 of the lower ones were converged saddles that lead to the products, and those were at most 0.5 eV lower.", "As a test of the program alone, VASP made r²SCAN+rVV10 single points on the same structures for 1099 steps of smaller fragments without spin. Its barriers differed from our DFT code's by a mean 0.004 eV (0.6% of their mean size), and by at most 0.03."], "outcome": "The top is a saddle that was converged on DFT's forces, with a negative curvature along its mode. DFT relaxations from its two sides gave the structures before and after it. Those could stop at 0.05 eV/Å, so either may be a shelf and no true minimum.", "top_above_the_reactants_eV": {"rev-vdW-DF2": 0.58, "r²SCAN+rVV10": 0.51, "optB88-vdW": 0.58, "RPBE": 0.66, "range": "0.15 eV, 26% of their mean size (0.07 eV without RPBE)"}, "reaction_energy_eV": {"rev-vdW-DF2": -0.47, "r²SCAN+rVV10": -0.63, "optB88-vdW": -0.41, "RPBE": -0.35, "range": "0.28 eV, 60% of their mean size (0.22 eV without RPBE)", "signs": "agree"}, "rates": {"about": "By transition-state theory, at kT/h over the highest in free energy of the top and the two sides, with no tunnelling, diffusion or count of equivalent paths. Where two fragments meet, a constant is per site, and is to be multiplied by both coverages. The adsorbate's atoms vibrate harmonically on a rigid slab, with imaginary modes and those under 50 cm⁻¹ raised to that, which understates the entropy of what is loosely bound.", "°C": [200, 300, 400], "forward": {"rev-vdW-DF2_zero_point_change_to_the_top_eV": -0.03, "rev-vdW-DF2_prefactor_over_the_top_at_300_°C_per_s": "2.8e+12", "log10_rate_constant_per_s": {"rev-vdW-DF2": [6.5, 7.6, 8.3], "r²SCAN+rVV10": [7.3, 8.2, 8.8], "optB88-vdW": [6.5, 7.5, 8.3], "RPBE": [5.6, 6.8, 7.7], "range": [1.7, 1.4, 1.1], "range_without_RPBE": [0.8, 0.7, 0.5]}}, "backward": {"rev-vdW-DF2_zero_point_change_to_the_top_eV": 0.0, "rev-vdW-DF2_prefactor_over_the_top_at_300_°C_per_s": "2.7e+12", "log10_rate_constant_per_s": {"rev-vdW-DF2": [1.3, 3.2, 4.6], "r²SCAN+rVV10": [0.3, 2.4, 3.9], "optB88-vdW": [1.8, 3.7, 5.0], "RPBE": [1.6, 3.5, 4.8], "range": [1.5, 1.3, 1.1], "range_without_RPBE": [1.5, 1.3, 1.1]}}}, "in_rev-vdW-DF2": {"apart": {"cyclo[C(CH2CH3)(SiCl)CHCHCHCH]*": "Si to 1 Ni and 3 Si; C to 1 Si (×2)", "cyclo[C(CH2CH3)(Si)CHCHCHCH]*": "Si to 2 Ni and 3 Si; C to 1 Si (×2)", "Cl*": "Cl to 1 Si"}, "along_the_path": {"before": {"eV_against_the_top_on_the_structures_mesh": -0.17, "parting_Si9–Cl10_Å": 2.14, "bonded": "Si to 1 Ni and 2 Si; C to 1 Si (×2)"}, "top": {"eV_against_the_top_on_the_structures_mesh": 0.0, "parting_Si9–Cl10_Å": 2.63, "bonded": "Si to 1 Ni and 3 Si; Cl to 1 Si; C to 1 Si (×2)"}, "after": {"eV_against_the_top_on_the_structures_mesh": -0.09, "parting_Si9–Cl10_Å": 3.38, "bonded": "Si to 1 Ni and 3 Si; Cl to 1 Si; C to 1 Si (×2)"}}, "at_the_top": {"bonds_to_the_slab_Å": {"Si9–Ni(s)": [2.17], "Si9–Si(s)": [2.32, 2.61, 2.73], "Cl10–Si(s)": [2.27], "C11–Si(s)": [2.07], "C13–Si(s)": [1.95]}, "own_bonds_Å": {"C1–C5": 1.53, "C5–C8": 1.53, "C8–Si9": 1.9, "Si9–Cl10": 2.63, "C8–C11": 1.57, "C11–C13": 1.55, "C13–C15": 1.5, "C8–C17": 1.5, "C15–C17": 1.34}, "bader_charge_e": -1.28, "bader_charges_e": {"C1": 0.02, "C5": 0.06, "C8": -0.6, "Si9": 1.02, "Cl10": -0.68, "C11": -0.53, "C13": -0.57, "C15": -0.04, "C17": -0.06}, "work_function_eV": {"clean": 4.92, "with_it": 4.3}, "d_band_centre_of_the_bonded_atoms_when_clean_eV": -2.02, "largest_move_of_a_slab_atom_Å": 0.85, "wavenumbers_cm-1": "32i 80 87 100 105 145 157 167 205 236 254 294 314 333 366 408 488 561 601 694 742 761 770 819 900 912 939 990 1003 1008 1050 1074 1085 1102 1129 1177 1211 1263 1309 1316 1369 1424 1440 1445 1586 2899 2903 2930 2936 2946 2997 3010 3075 3100", "structure_Å": "C1 0.00 0.00 3.40; H2 -0.58 -0.30 4.29; H3 -0.65 0.62 2.77; H4 0.24 -0.91 2.83; C5 1.25 0.76 3.83; H6 0.96 1.68 4.37; H7 1.84 0.16 4.54; C8 2.22 1.16 2.70; Si9 1.52 2.08 1.19; Cl10 -0.32 3.74 2.10; C11 2.81 -0.02 1.86; H12 2.57 -0.97 2.37; C13 4.34 0.22 1.83; H14 4.90 -0.67 2.20; C15 4.57 1.41 2.71; H16 5.57 1.81 2.90; C17 3.42 1.92 3.17; H18 3.33 2.81 3.80; Si(s) 2.73 3.45 -0.22; Si(s) 1.92 -0.36 0.03; Ni(s) 0.23 1.24 -0.34; Si(s) -0.14 3.57 -0.16; Si(s) 5.02 0.46 0.02"}}, "doubts": ["Some of these results are doubtful; see the notes after them."], "notes_on_the_results": {"doubts": ["cyclo[C(CH2CH3)(SiCl)CHCHCHCH]* moves an atom of the slab by 1.14 Å, so it doesn't simply lie on the face as that was cut.", "The top moves an atom of the slab by 0.85 Å, so it doesn't simply lie on the face as that was cut."]}, "run_times": ["a search for a fragment's poses with the learned potential PET-MAD (108 atoms): 1,006 s on 16 vCPUs (AMD EPYC).", "a search for a step's saddles with the learned potential PET-MAD (108 atoms): 1,397 s on 16 vCPUs (Intel Xeon).", "rev-vdW-DF2 search for a saddle and its ends in our DFT code, with the learned potential PET-MAD choosing the steps (108 atoms): 580 s on 16 vCPUs (AMD EPYC).", "rev-vdW-DF2 relaxation of a slab in our DFT code (90 atoms): 40 s on 16 vCPUs (AMD EPYC).", "rev-vdW-DF2 single point on a slab in our DFT code, with a search for lower electronic states, 3 runs (90 to 108 atoms): 25 to 465 s each on 16 vCPUs (AMD EPYC).", "r²SCAN+rVV10 single point on a slab in our DFT code, with a search for lower electronic states, 2 runs (90 to 108 atoms): 171 to 244 s each on 16 vCPUs (AMD EPYC, Intel Xeon).", "optB88-vdW single point on a slab in our DFT code, with a search for lower electronic states, 2 runs (90 to 108 atoms): 38 to 111 s each on 16 vCPUs (AMD EPYC).", "RPBE single point on a slab in our DFT code, with a search for lower electronic states, 2 runs (90 to 108 atoms): 40 to 111 s each on 16 vCPUs (AMD EPYC, Intel Xeon).", "searches for saddles and their ends with a learned potential, and not DFT (108 atoms): 18 s on one shared H100.", "rev-vdW-DF2 force constants of an adsorbate by finite differences in our DFT code, 3 runs (108 atoms): 933 to 1,053 s each on 16 vCPUs (AMD EPYC)."]}